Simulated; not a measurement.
{"formula": "Ti4InC2Se", "space_group": "P-6m2", "property": "optical response and colour of a metal", "method": {"name": "r²SCAN", "program": "dft", "known_error": "In our tests on 21 metals, its reflectance near 633 nm missed the measured one by 4 percentage points in the median, but by 19 to 28 in copper, TiN and AuAl₂, and in an earlier test by 38 in VN."}, "notes": ["The spectrum is that of independent particles, without local fields or spin–orbit coupling. The free electrons' damping isn't calculated, but taken as 0.1 eV. The transitions between bands are smeared by 0.1 eV, and their lifetimes, which would smooth peaks and dips, are left out.", "A reflectance is a flat surface's at normal incidence, and the colour is that of its mirror reflection in daylight. They and ε are means over polarisations. The film is free-standing and has that mean ε, and the sunlight is AM1.5G. The sphere is far smaller than the wavelength, and a value for a range is a mean over photon energy. The dip is the lowest clear local minimum from 390 to 750 nm, and its place is only rough.", "The lowest plasmon is taken as the first energy at which ε₁ rises through zero with an ε₂ under 2, or under 5 if that zero is sharp. The strongest peak of energy loss can lie far higher. Over 8 eV ε₁ often grazes zero, so the plasmon can be many eV wide, and another zero could have counted. Its energy hasn't been tested against measurement."], "structure": {"cell": {"a": 3.197, "c": 12.878}, "sites": [["Ti", "2g", 0, 0, 0.3576], ["Ti", "2h", "1/3", "2/3", 0.1867], ["In", "1a", 0, 0, 0], ["C", "2i", "2/3", "1/3", 0.2701], ["Se", "1d", "1/3", "2/3", 0.5]], "relaxed_in": "r²SCAN", "starting_structure": "a calculated one from the Open Quantum Materials Database"}, "values": {"unscreened_plasma_energy_of_free_electrons_eV": 2.88, "least_unscreened_plasma_energy_over_polarisations_eV": 2.05, "polarisation_of_plasmon_and_onset": "across c", "lowest_plasmon_eV": 16.53, "interband_onset_eV": null, "reflectance_percent": {"450 nm": 42, "550 nm": 49, "633 nm": 51, "650 nm": 50}, "permittivity_at_633_nm": {"ε1": 4.1, "ε2": 19}, "dip_in_reflectance": {"wavelength_nm": 410, "reflectance_percent": 39}, "interband_ε2": {"0.5 eV": 52, "0.75 eV": 48, "1 eV": 34, "1.25 eV": 28, "1.5 eV": 19, "2 eV": 19, "3 eV": 11, "5 eV": 12}, "colour_CIELAB": {"L*": 75, "a*": 1, "b*": 8, "C*": 8}, "sunlight_absorbed_by_an_opaque_piece_percent": 48, "daylight_through_a_10_nm_film_percent": 28, "width_of_hyperbolic_range_eV": 0.0, "absorption_of_a_small_sphere_in_water_um2_per_um3": {"400 to 700 nm": 15, "700 to 1350 nm": 5.6}, "mean_interband_ε2_from_800_to_2500_nm": 36}, "ground_state": {"method": "r²SCAN", "program": "dft", "energy_above_hull_meV_per_atom": 9, "magnetic_order": "none"}, "notes_on_the_results": {"notes": ["The free electrons' plasma energy is 2.88 eV (3.2 across c and 2.0 along c). The plasmon is given for light polarised across c, where the crystal conducts best. That polarisation's ε₁ first rises through zero at 0.37 eV, but with an ε₂ of 63 that is too damped to count as a plasmon. The lowest zero that is sharp, or has little loss, is the plasmon at 16.53 eV.", "Up to 8 eV, the mean ε₂ of the transitions between bands has a local peak of 52 at 0.6 eV. For light polarised across c, the ε₂ of the transitions between bands is already over 1 at 0.3 eV, the lowest energy that is looked at, so no onset is given. A clear window, in which it stays under 1 just above the plasmon, is looked for only where the plasmon lies under 5 eV.", "At 633 nm, depending on the polarisation, it reflects 53% across c and 46% along c, a contrast of 7 points.", "The absorption of a small sphere of it in water has no strong, clear peak between 0.5 and 5 eV, but rises to 42 μm² per μm³ by 5 eV. The sphere's plasmon needs ε₁ near −3.5 and a small ε₂.", "From 0.81 eV to 1.64 eV, ε₁ is negative for one polarisation and positive for another, and that is the widest of several such stretches. But to count as hyperbolic it has to be larger in size than ε₂ in both, and no such range is 0.05 eV wide. Within that stretch it comes nearest at 1.36 eV, where ε is −7.6 + 25i across c and 11 + 18i along c."]}, "run_times": {"this_property": ["r²SCAN single point with independent-particle optics (8 atoms, 784 k-points, 99 bands, k·p interpolation between the k-points): 89 s on 4 vCPUs (AMD EPYC)."]}}